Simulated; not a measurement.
{"formula": "Cs3RbAu4", "space_group": "Pmmm", "property": "Bader charges", "method": {"name": "r²SCAN, with Bader's analysis of the density", "program": "our DFT code", "known_error": "In our tests on over 100 crystals, our DFT code's and VASP's mean charges of an element differed by 0.01 e in the median, and by about 0.3 e at most, in perchlorates, where our DFT code's match a calculation with all the electrons."}, "notes": ["A Bader charge is not an oxidation state: in a salt it's usually smaller, and in an alloy it also counts how the atoms share the space.", "Our own script averages the atoms' charges, and gives any maximum of the density on a bond between two like atoms of a non-metal or metalloid to those atoms.", "The values leave out spin–orbit coupling.", "The remaining notes are on the crystal's structure and ground state.", "In an intermetallic compound, boride, carbide or silicide of a transition metal, the gap in r²SCAN can be too wide as well as too narrow."], "structure": {"cell": {"a": 4.231, "b": 5.992, "c": 11.965}, "sites": [["Cs", "1a", 0, 0, 0], ["Cs", "2r", 0, 0.5, 0.2518], ["Rb", "1c", 0, 0, 0.5], ["Au", "1f", 0.5, 0.5, 0], ["Au", "1h", 0.5, 0.5, 0.5], ["Au", "2s", 0.5, 0, 0.2583]], "relaxed_in": "r²SCAN", "starting_structure": "a calculated one from the Alexandria database"}, "values": {"mean_charges_e": {"Cs": 0.76, "Rb": 0.79, "Au": -0.77}, "mean_basin_volumes_Å3": {"Cs": 35.5, "Rb": 28.2, "Au": 42.1}}, "ground_state": {"method": "r²SCAN", "program": "our DFT code", "energy_above_hull_meV_per_atom": 14, "magnetic_order": "none"}, "run_times": {"this_property": ["Our DFT code, r²SCAN single point with Bader charges (8 atoms, 140 k-points): 26 s on 4 vCPUs (Intel Xeon)."]}}